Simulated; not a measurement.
{"series": "Core levels of the products of the adsorption of AlMe2(OiPr) on the bare (100) faces of group IV", "what_changes": "the crystal", "about": "These values are gathered from the members' own records, and the series may have further members that aren't given here. A pair of members is compared in the methods that have both. The methods disagree on it if two put it in opposite orders, each by more than any stated margin, and it's otherwise too close to tell if one is within that margin. Signs are counted likewise. A percentage is null where the mean size is within the margin. Agreement between methods doesn't show that they're right.", "quantities": [{"quantity": "Al 2p3/2 binding energy from the clean face's vacuum level, in eV", "methods_and_checks": ["Plane-wave PAW DFT in VASP 6.6.1, as the difference of total energies with and without a core hole, corrected on a surface for the hole's periodic images. Each functional takes the same structure, which r²SCAN+rVV10 in our DFT code relaxed, mostly from a learned potential's proposal. Each element's binding energies are tied to one measured line, so the functionals' agreement on their size shows little, and it's their changes between members that test them. The runs have a frozen core, and on our test molecules r²SCAN's 2p shifts of Al, Si, P and S were on average 6 to 7% larger than all-electron PySCF's, by up to 0.6 eV, and some metals' were off by as large a share or more. A small shift whose initial- and final-state parts nearly cancel can be off by a larger one. A member with unlike atoms of an element gives the sort that its note names. Unless the quantity names an element, that atom can be of another element from one member to the next, as the one that binds comes first. Outside metals each face has its own zero, its vacuum level, so a change of binding energy between faces includes that of their potentials, and spectra wouldn't show it as it stands. Members can differ in their site and coverage, and their own records have the known errors."], "members": [{"member": "bare Si(100), with buckled dimers (p(2×2))", "note": "2p3/2 of Al in C4H10AlO, bonded to O and C, and to Si of the surface; its sort is unchecked against measurements", "r²SCAN": 79.26, "HSE06": 79.3, "PBEsol": 79.06}, {"member": "bare Si₀.₅Ge₀.₅(100), with buckled dimers (p(2×2))", "note": "2p3/2 of Al in C4H10AlO, bonded to O and C, and to Ge of the surface; its sort is unchecked against measurements", "r²SCAN": 79.12, "HSE06": 79.12, "PBEsol": 78.91}], "agreement": {"margin": 0.1, "all methods": {"on_each_member's_sign": {"agree": 2, "disagree": 0}, "on_each_pair's_order": {"agree": 1, "disagree": 0}}, "HSE06 against r²SCAN": {"on_each_member's_sign": {"agree": 2, "disagree": 0}, "on_each_pair's_order": {"agree": 1, "disagree": 0}, "mean_difference": 0.02, "mean_absolute_difference_as_percent_of_the_mean_size": 0.0, "mean_absolute_difference_in_changes_between_members_as_percent_of_their_mean_size": 28.6}, "PBEsol against r²SCAN": {"on_each_member's_sign": {"agree": 2, "disagree": 0}, "on_each_pair's_order": {"agree": 1, "disagree": 0}, "mean_difference": -0.205, "mean_absolute_difference_as_percent_of_the_mean_size": 0.3, "mean_absolute_difference_in_changes_between_members_as_percent_of_their_mean_size": 7.1}}}, {"quantity": "shift from free AlMe2(OiPr)'s Al bonded to O and 2 C, in eV", "methods_and_checks": ["Plane-wave PAW DFT in VASP 6.6.1, as the difference of total energies with and without a core hole, corrected on a surface for the hole's periodic images. Each functional takes the same structure, which r²SCAN+rVV10 in our DFT code relaxed, mostly from a learned potential's proposal. Each element's binding energies are tied to one measured line, so the functionals' agreement on their size shows little, and it's their changes between members that test them. The runs have a frozen core, and on our test molecules r²SCAN's 2p shifts of Al, Si, P and S were on average 6 to 7% larger than all-electron PySCF's, by up to 0.6 eV, and some metals' were off by as large a share or more. A small shift whose initial- and final-state parts nearly cancel can be off by a larger one. A member with unlike atoms of an element gives the sort that its note names. Unless the quantity names an element, that atom can be of another element from one member to the next, as the one that binds comes first. Outside metals each face has its own zero, its vacuum level, so a change of binding energy between faces includes that of their potentials, and spectra wouldn't show it as it stands. Members can differ in their site and coverage, and their own records have the known errors."], "members": [{"member": "bare Si(100), with buckled dimers (p(2×2))", "note": "2p3/2 of Al in C4H10AlO, bonded to O and C, and to Si of the surface; counted from free AlMe2(OiPr)'s Al bonded to O and 2 C; its sort is unchecked against measurements", "r²SCAN": -0.18, "HSE06": -0.13, "PBEsol": -0.31}, {"member": "bare Si₀.₅Ge₀.₅(100), with buckled dimers (p(2×2))", "note": "2p3/2 of Al in C4H10AlO, bonded to O and C, and to Ge of the surface; counted from free AlMe2(OiPr)'s Al bonded to O and 2 C; its sort is unchecked against measurements", "r²SCAN": -0.31, "HSE06": -0.31, "PBEsol": -0.46}], "agreement": {"margin": 0.1, "all methods": {"on_each_member's_sign": {"agree": 2, "disagree": 0}, "on_each_pair's_order": {"agree": 1, "disagree": 0}}, "HSE06 against r²SCAN": {"on_each_member's_sign": {"agree": 2, "disagree": 0}, "on_each_pair's_order": {"agree": 1, "disagree": 0}, "mean_difference": 0.025, "mean_absolute_difference_as_percent_of_the_mean_size": 10.2, "mean_absolute_difference_in_changes_between_members_as_percent_of_their_mean_size": 38.5}, "PBEsol against r²SCAN": {"on_each_member's_sign": {"agree": 2, "disagree": 0}, "on_each_pair's_order": {"agree": 1, "disagree": 0}, "mean_difference": -0.14, "mean_absolute_difference_as_percent_of_the_mean_size": 57.1, "mean_absolute_difference_in_changes_between_members_as_percent_of_their_mean_size": 15.4}}}, {"quantity": "O 1s binding energy from the clean face's vacuum level, in eV", "methods_and_checks": ["Plane-wave PAW DFT in VASP 6.6.1, as the difference of total energies with and without a core hole, corrected on a surface for the hole's periodic images. Each functional takes the same structure, which r²SCAN+rVV10 in our DFT code relaxed, mostly from a learned potential's proposal. Each element's binding energies are tied to one measured line, so the functionals' agreement on their size shows little, and it's their changes between members that test them. The runs have a frozen core, and on our test molecules r²SCAN's 2p shifts of Al, Si, P and S were on average 6 to 7% larger than all-electron PySCF's, by up to 0.6 eV, and some metals' were off by as large a share or more. A small shift whose initial- and final-state parts nearly cancel can be off by a larger one. A member with unlike atoms of an element gives the sort that its note names. Unless the quantity names an element, that atom can be of another element from one member to the next, as the one that binds comes first. Outside metals each face has its own zero, its vacuum level, so a change of binding energy between faces includes that of their potentials, and spectra wouldn't show it as it stands. Members can differ in their site and coverage, and their own records have the known errors."], "members": [{"member": "bare Si(100), with buckled dimers (p(2×2))", "note": "1s of O in C4H10AlO, bonded to C and Al, and to Si of the surface; its sort is unchecked against measurements", "r²SCAN": 538.19, "HSE06": 538.14, "PBEsol": 538.15}, {"member": "bare Si₀.₅Ge₀.₅(100), with buckled dimers (p(2×2))", "note": "1s of O in C4H10AlO, bonded to C and Al, and to Si of the surface; its sort is unchecked against measurements", "r²SCAN": 538.06, "HSE06": 538.0, "PBEsol": 538.02}], "agreement": {"margin": 0.1, "all methods": {"on_each_member's_sign": {"agree": 2, "disagree": 0}, "on_each_pair's_order": {"agree": 1, "disagree": 0}}, "HSE06 against r²SCAN": {"on_each_member's_sign": {"agree": 2, "disagree": 0}, "on_each_pair's_order": {"agree": 1, "disagree": 0}, "mean_difference": -0.055, "mean_absolute_difference_as_percent_of_the_mean_size": 0.0, "mean_absolute_difference_in_changes_between_members_as_percent_of_their_mean_size": 7.7}, "PBEsol against r²SCAN": {"on_each_member's_sign": {"agree": 2, "disagree": 0}, "on_each_pair's_order": {"agree": 1, "disagree": 0}, "mean_difference": -0.04, "mean_absolute_difference_as_percent_of_the_mean_size": 0.0, "mean_absolute_difference_in_changes_between_members_as_percent_of_their_mean_size": 0.0}}}, {"quantity": "shift from free AlMe2(OiPr)'s O bonded to C and Al, in eV", "methods_and_checks": ["Plane-wave PAW DFT in VASP 6.6.1, as the difference of total energies with and without a core hole, corrected on a surface for the hole's periodic images. Each functional takes the same structure, which r²SCAN+rVV10 in our DFT code relaxed, mostly from a learned potential's proposal. Each element's binding energies are tied to one measured line, so the functionals' agreement on their size shows little, and it's their changes between members that test them. The runs have a frozen core, and on our test molecules r²SCAN's 2p shifts of Al, Si, P and S were on average 6 to 7% larger than all-electron PySCF's, by up to 0.6 eV, and some metals' were off by as large a share or more. A small shift whose initial- and final-state parts nearly cancel can be off by a larger one. A member with unlike atoms of an element gives the sort that its note names. Unless the quantity names an element, that atom can be of another element from one member to the next, as the one that binds comes first. Outside metals each face has its own zero, its vacuum level, so a change of binding energy between faces includes that of their potentials, and spectra wouldn't show it as it stands. Members can differ in their site and coverage, and their own records have the known errors."], "members": [{"member": "bare Si(100), with buckled dimers (p(2×2))", "note": "1s of O in C4H10AlO, bonded to C and Al, and to Si of the surface; counted from free AlMe2(OiPr)'s O bonded to C and Al; its sort is unchecked against measurements", "r²SCAN": 1.39, "HSE06": 1.39, "PBEsol": 1.23}, {"member": "bare Si₀.₅Ge₀.₅(100), with buckled dimers (p(2×2))", "note": "1s of O in C4H10AlO, bonded to C and Al, and to Si of the surface; counted from free AlMe2(OiPr)'s O bonded to C and Al; its sort is unchecked against measurements", "r²SCAN": 1.27, "HSE06": 1.25, "PBEsol": 1.1}], "agreement": {"margin": 0.1, "all methods": {"on_each_member's_sign": {"agree": 2, "disagree": 0}, "on_each_pair's_order": {"agree": 1, "disagree": 0}}, "HSE06 against r²SCAN": {"on_each_member's_sign": {"agree": 2, "disagree": 0}, "on_each_pair's_order": {"agree": 1, "disagree": 0}, "mean_difference": -0.01, "mean_absolute_difference_as_percent_of_the_mean_size": 0.8, "mean_absolute_difference_in_changes_between_members_as_percent_of_their_mean_size": 16.7}, "PBEsol against r²SCAN": {"on_each_member's_sign": {"agree": 2, "disagree": 0}, "on_each_pair's_order": {"agree": 1, "disagree": 0}, "mean_difference": -0.165, "mean_absolute_difference_as_percent_of_the_mean_size": 12.4, "mean_absolute_difference_in_changes_between_members_as_percent_of_their_mean_size": 8.3}}}, {"quantity": "C 1s binding energy from the clean face's vacuum level, in eV", "methods_and_checks": ["Plane-wave PAW DFT in VASP 6.6.1, as the difference of total energies with and without a core hole, corrected on a surface for the hole's periodic images. Each functional takes the same structure, which r²SCAN+rVV10 in our DFT code relaxed, mostly from a learned potential's proposal. Each element's binding energies are tied to one measured line, so the functionals' agreement on their size shows little, and it's their changes between members that test them. The runs have a frozen core, and on our test molecules r²SCAN's 2p shifts of Al, Si, P and S were on average 6 to 7% larger than all-electron PySCF's, by up to 0.6 eV, and some metals' were off by as large a share or more. A small shift whose initial- and final-state parts nearly cancel can be off by a larger one. A member with unlike atoms of an element gives the sort that its note names. Unless the quantity names an element, that atom can be of another element from one member to the next, as the one that binds comes first. Outside metals each face has its own zero, its vacuum level, so a change of binding energy between faces includes that of their potentials, and spectra wouldn't show it as it stands. Members can differ in their site and coverage, and their own records have the known errors."], "members": [{"member": "bare Si(100), with buckled dimers (p(2×2))", "note": "1s of C in CH3, bonded to 3 H, and to Si of the surface; its sort is unchecked against measurements", "r²SCAN": 289.04, "HSE06": 289.03, "PBEsol": 289.02}, {"member": "bare Si₀.₅Ge₀.₅(100), with buckled dimers (p(2×2))", "note": "1s of C in CH3, bonded to 3 H, and to Si of the surface; its sort is unchecked against measurements", "r²SCAN": 288.95, "HSE06": 288.92, "PBEsol": 288.92}], "agreement": {"margin": 0.1, "all methods": {"on_each_member's_sign": {"agree": 2, "disagree": 0}, "on_each_pair's_order": {"agree": 0, "disagree": 0, "too_close_to_tell": 1}}, "HSE06 against r²SCAN": {"on_each_member's_sign": {"agree": 2, "disagree": 0}, "on_each_pair's_order": {"agree": 0, "disagree": 0, "too_close_to_tell": 1}, "mean_difference": -0.02, "mean_absolute_difference_as_percent_of_the_mean_size": 0.0, "mean_absolute_difference_in_changes_between_members_as_percent_of_their_mean_size": null}, "PBEsol against r²SCAN": {"on_each_member's_sign": {"agree": 2, "disagree": 0}, "on_each_pair's_order": {"agree": 0, "disagree": 0, "too_close_to_tell": 1}, "mean_difference": -0.025, "mean_absolute_difference_as_percent_of_the_mean_size": 0.0, "mean_absolute_difference_in_changes_between_members_as_percent_of_their_mean_size": null}}}, {"quantity": "shift from free AlMe2(OiPr)'s C bonded to 3 H and Al, in eV", "methods_and_checks": ["Plane-wave PAW DFT in VASP 6.6.1, as the difference of total energies with and without a core hole, corrected on a surface for the hole's periodic images. Each functional takes the same structure, which r²SCAN+rVV10 in our DFT code relaxed, mostly from a learned potential's proposal. Each element's binding energies are tied to one measured line, so the functionals' agreement on their size shows little, and it's their changes between members that test them. The runs have a frozen core, and on our test molecules r²SCAN's 2p shifts of Al, Si, P and S were on average 6 to 7% larger than all-electron PySCF's, by up to 0.6 eV, and some metals' were off by as large a share or more. A small shift whose initial- and final-state parts nearly cancel can be off by a larger one. A member with unlike atoms of an element gives the sort that its note names. Unless the quantity names an element, that atom can be of another element from one member to the next, as the one that binds comes first. Outside metals each face has its own zero, its vacuum level, so a change of binding energy between faces includes that of their potentials, and spectra wouldn't show it as it stands. Members can differ in their site and coverage, and their own records have the known errors."], "members": [{"member": "bare Si(100), with buckled dimers (p(2×2))", "note": "1s of C in CH3, bonded to 3 H, and to Si of the surface; counted from free AlMe2(OiPr)'s C bonded to 3 H and Al; its sort is unchecked against measurements", "r²SCAN": -0.54, "HSE06": -0.59, "PBEsol": -0.66}, {"member": "bare Si₀.₅Ge₀.₅(100), with buckled dimers (p(2×2))", "note": "1s of C in CH3, bonded to 3 H, and to Si of the surface; counted from free AlMe2(OiPr)'s C bonded to 3 H and Al; its sort is unchecked against measurements", "r²SCAN": -0.63, "HSE06": -0.7, "PBEsol": -0.75}], "agreement": {"margin": 0.1, "all methods": {"on_each_member's_sign": {"agree": 2, "disagree": 0}, "on_each_pair's_order": {"agree": 0, "disagree": 0, "too_close_to_tell": 1}}, "HSE06 against r²SCAN": {"on_each_member's_sign": {"agree": 2, "disagree": 0}, "on_each_pair's_order": {"agree": 0, "disagree": 0, "too_close_to_tell": 1}, "mean_difference": -0.06, "mean_absolute_difference_as_percent_of_the_mean_size": 10.3, "mean_absolute_difference_in_changes_between_members_as_percent_of_their_mean_size": null}, "PBEsol against r²SCAN": {"on_each_member's_sign": {"agree": 2, "disagree": 0}, "on_each_pair's_order": {"agree": 0, "disagree": 0, "too_close_to_tell": 1}, "mean_difference": -0.12, "mean_absolute_difference_as_percent_of_the_mean_size": 20.5, "mean_absolute_difference_in_changes_between_members_as_percent_of_their_mean_size": null}}}, {"quantity": "shift from free AlMe2(OiPr)'s C bonded to H, O and 2 C, in eV", "methods_and_checks": ["Plane-wave PAW DFT in VASP 6.6.1, as the difference of total energies with and without a core hole, corrected on a surface for the hole's periodic images. Each functional takes the same structure, which r²SCAN+rVV10 in our DFT code relaxed, mostly from a learned potential's proposal. Each element's binding energies are tied to one measured line, so the functionals' agreement on their size shows little, and it's their changes between members that test them. The runs have a frozen core, and on our test molecules r²SCAN's 2p shifts of Al, Si, P and S were on average 6 to 7% larger than all-electron PySCF's, by up to 0.6 eV, and some metals' were off by as large a share or more. A small shift whose initial- and final-state parts nearly cancel can be off by a larger one. A member with unlike atoms of an element gives the sort that its note names. Unless the quantity names an element, that atom can be of another element from one member to the next, as the one that binds comes first. Outside metals each face has its own zero, its vacuum level, so a change of binding energy between faces includes that of their potentials, and spectra wouldn't show it as it stands. Members can differ in their site and coverage, and their own records have the known errors."], "members": [{"member": "bare Si(100), with buckled dimers (p(2×2))", "note": "1s of C in C4H10AlO, bonded to H, O and 2 C; counted from free AlMe2(OiPr)'s C bonded to H, O and 2 C; its own record has a doubt; its sort is unchecked against measurements. Its energy was slow to settle, probably as electrons drifted into a level that the hole pulls down, so every functional's value may include some or all of that transfer.", "HSE06": 0.38, "PBEsol": 0.19}, {"member": "bare Si₀.₅Ge₀.₅(100), with buckled dimers (p(2×2))", "note": "1s of C in C4H10AlO, bonded to H, O and 2 C; counted from free AlMe2(OiPr)'s C bonded to H, O and 2 C; its own record has a doubt; its sort is unchecked against measurements. Its energy was slow to settle, probably as electrons drifted into a level that the hole pulls down, so every functional's value may include some or all of that transfer.", "HSE06": 0.3, "PBEsol": 0.12}]}, {"quantity": "shift from free AlMe2(OiPr)'s C bonded to 3 H and C, in eV", "methods_and_checks": ["Plane-wave PAW DFT in VASP 6.6.1, as the difference of total energies with and without a core hole, corrected on a surface for the hole's periodic images. Each functional takes the same structure, which r²SCAN+rVV10 in our DFT code relaxed, mostly from a learned potential's proposal. Each element's binding energies are tied to one measured line, so the functionals' agreement on their size shows little, and it's their changes between members that test them. The runs have a frozen core, and on our test molecules r²SCAN's 2p shifts of Al, Si, P and S were on average 6 to 7% larger than all-electron PySCF's, by up to 0.6 eV, and some metals' were off by as large a share or more. A small shift whose initial- and final-state parts nearly cancel can be off by a larger one. A member with unlike atoms of an element gives the sort that its note names. Unless the quantity names an element, that atom can be of another element from one member to the next, as the one that binds comes first. Outside metals each face has its own zero, its vacuum level, so a change of binding energy between faces includes that of their potentials, and spectra wouldn't show it as it stands. Members can differ in their site and coverage, and their own records have the known errors."], "members": [{"member": "bare Si(100), with buckled dimers (p(2×2))", "note": "1s of C in C4H10AlO, bonded to 3 H and C; counted from free AlMe2(OiPr)'s C bonded to 3 H and C; its sort is unchecked against measurements", "r²SCAN": 0.13, "HSE06": 0.11, "PBEsol": 0.0}, {"member": "bare Si₀.₅Ge₀.₅(100), with buckled dimers (p(2×2))", "note": "1s of C in C4H10AlO, bonded to 3 H and C; counted from free AlMe2(OiPr)'s C bonded to 3 H and C; its sort is unchecked against measurements", "r²SCAN": 0.07, "HSE06": 0.03, "PBEsol": -0.07}], "agreement": {"margin": 0.1, "all methods": {"on_each_member's_sign": {"agree": 0, "disagree": 0, "too_close_to_tell": 2}, "on_each_pair's_order": {"agree": 0, "disagree": 0, "too_close_to_tell": 1}}, "HSE06 against r²SCAN": {"on_each_member's_sign": {"agree": 1, "disagree": 0, "too_close_to_tell": 1}, "on_each_pair's_order": {"agree": 0, "disagree": 0, "too_close_to_tell": 1}, "mean_difference": -0.03, "mean_absolute_difference_as_percent_of_the_mean_size": null, "mean_absolute_difference_in_changes_between_members_as_percent_of_their_mean_size": null}, "PBEsol against r²SCAN": {"on_each_member's_sign": {"agree": 0, "disagree": 0, "too_close_to_tell": 2}, "on_each_pair's_order": {"agree": 0, "disagree": 0, "too_close_to_tell": 1}, "mean_difference": -0.135, "mean_absolute_difference_as_percent_of_the_mean_size": null, "mean_absolute_difference_in_changes_between_members_as_percent_of_their_mean_size": null}}}, {"quantity": "shift from the substrate's own line, of a surface atom that the species has changed, in eV", "methods_and_checks": ["Plane-wave PAW DFT in VASP 6.6.1, as the difference of total energies with and without a core hole, corrected on a surface for the hole's periodic images. Each functional takes the same structure, which r²SCAN+rVV10 in our DFT code relaxed, mostly from a learned potential's proposal. Each element's binding energies are tied to one measured line, so the functionals' agreement on their size shows little, and it's their changes between members that test them. The runs have a frozen core, and on our test molecules r²SCAN's 2p shifts of Al, Si, P and S were on average 6 to 7% larger than all-electron PySCF's, by up to 0.6 eV, and some metals' were off by as large a share or more. A small shift whose initial- and final-state parts nearly cancel can be off by a larger one. A member with unlike atoms of an element gives the sort that its note names. Unless the quantity names an element, that atom can be of another element from one member to the next, as the one that binds comes first. Outside metals each face has its own zero, its vacuum level, so a change of binding energy between faces includes that of their potentials, and spectra wouldn't show it as it stands. Members can differ in their site and coverage, and their own records have the known errors."], "members": [{"member": "bare Si(100), with buckled dimers (p(2×2))", "note": "2p3/2 of surface Si bonded to 3 Si, and to O of the species; its sort is unchecked against measurements", "r²SCAN": 0.98, "HSE06": 1.0, "PBEsol": 0.89}, {"member": "bare Si₀.₅Ge₀.₅(100), with buckled dimers (p(2×2))", "note": "2p3/2 of surface Si bonded to Si and 2 Ge, and to O of the species; its sort is unchecked against measurements", "r²SCAN": 0.9, "HSE06": 0.93, "PBEsol": 0.82}], "agreement": {"margin": 0.1, "all methods": {"on_each_member's_sign": {"agree": 2, "disagree": 0}, "on_each_pair's_order": {"agree": 0, "disagree": 0, "too_close_to_tell": 1}}, "HSE06 against r²SCAN": {"on_each_member's_sign": {"agree": 2, "disagree": 0}, "on_each_pair's_order": {"agree": 0, "disagree": 0, "too_close_to_tell": 1}, "mean_difference": 0.025, "mean_absolute_difference_as_percent_of_the_mean_size": 2.7, "mean_absolute_difference_in_changes_between_members_as_percent_of_their_mean_size": null}, "PBEsol against r²SCAN": {"on_each_member's_sign": {"agree": 2, "disagree": 0}, "on_each_pair's_order": {"agree": 0, "disagree": 0, "too_close_to_tell": 1}, "mean_difference": -0.085, "mean_absolute_difference_as_percent_of_the_mean_size": 9.0, "mean_absolute_difference_in_changes_between_members_as_percent_of_their_mean_size": null}}}]}